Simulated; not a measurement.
{"formula": "RbI", "space_group": "Fm-3m", "property": "a U for most anions' p and metals' d shells, and the gap", "method": {"name": "ACBN0, starting from the crystal as relaxed in r²SCAN+rVV10", "program": "Octopus 16.4; Quantum ESPRESSO 7.5", "run_in": "PBEsol+U by ACBN0", "as_run": ["Octopus calculated a U, less its J, for each shell below, from its own orbitals and occupations by ACBN0, self-consistently in PBEsol, without spin or spin–orbit coupling and with no atom moved."], "by_quantity": ["band gap: PBEsol with ACBN0's U's"], "in_general": "ACBN0 gives most anions' p shells and most metals' filled or filling d shells a U, from their Hartree–Fock energy, self-consistently in PBEsol without spin–orbit coupling. Its orbitals aren't orthogonalised, which can change gaps by 1 eV. A magnet starts from its ground state's order, and its orbitals' states aren't searched. On 67 crystals, four magnetic, our tests missed measured gaps by 0.5 eV on average, and by up to 2.4. Octopus calculates the U's and the bands, and Quantum ESPRESSO checks the gap with the same U's. Our own scripts read the gaps from them."}, "notes": ["Octopus calculated a U, less its J, for each shell below, from its own orbitals and occupations by ACBN0, self-consistently in PBEsol, without spin or spin–orbit coupling and with no atom moved.", "Hubbard U: I 5p 4.92 eV. No other shell gets one. A state counts towards a U by its share on that shell, so the U is smaller, often by half, where the shell's band mixes with another.", "The band edges were sought on the k-mesh, and at the ground state's own edges and nearest valleys."], "values": {"band_gap_by_ACBN0_in_eV": 5.87, "mean_U_of_the_most_electronegative_anion's_p_shell_by_ACBN0_in_eV": 4.9}, "structure": {"cell": {"a": 7.303}, "sites": [["Rb", "4a", 0, 0, 0], ["I", "4b", 0.5, 0.5, 0.5]], "relaxed_in": "r²SCAN+rVV10", "starting_structure": "a measured one from the Crystallography Open Database"}, "notes_on_the_results": {"notes": ["Band gap: those U's give 5.87 eV (Quantum ESPRESSO, which checks it, gives 5.83 eV). It is direct. In plain PBEsol, on the same structure, the gap is 3.78 eV."]}, "run_times": {"this_calculation": ["Octopus, PBEsol ACBN0 self-consistent DFT+U ground state with a second run without U (2 atoms, 4×4×4 k-mesh, 30×30×30 real-space grid): 83 s on 16 vCPUs (AMD EPYC)."]}}